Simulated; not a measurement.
{"formula": "C8H8Br2N2OSTe", "space_group": "P-1", "property": "band gap", "method": {"name": "HSE06, without phonons or spin–orbit coupling, but for the values that name the coupling", "program": "dft", "known_error": ""}, "notes": ["The change that spin–orbit coupling makes to the gap is from HSE06 made self-consistent with it.", "Coordinates of k are in the reciprocal axes of the conventional cell."], "values": {"band_gap_eV": 2.16, "gap_type": "indirect", "valence_top_at": "zone-boundary point k = (0, 0.5, −0.5)", "conduction_bottom_at": "zone-boundary point k = (0, 0, 0.5)", "least_direct_gap_eV": 2.38, "least_direct_gap_at": "zone-boundary point k = (0, 0, 0.5)", "band_gap_with_spin_orbit_eV": 2.16, "least_direct_gap_with_spin_orbit_eV": 2.37}, "structure": {"cell": {"a": 6.798, "b": 8.319, "c": 11.778, "alpha": 100.67, "beta": 104.87, "gamma": 109.59}, "sites": [["C", "2i", 0.0953, 0.2676, 0.3933], ["C", "2i", 0.0944, 0.342, 0.2941], ["C", "2i", 0.1962, 0.3753, 0.5118], ["C", "2i", 0.1922, 0.5217, 0.3146], ["C", "2i", 0.2092, 0.1261, 0.9008], ["C", "2i", 0.2989, 0.6426, 0.4364], ["C", "2i", 0.3027, 0.5659, 0.5406], ["C", "2i", 0.387, 0.6835, 0.927], ["H", "2i", 0.0154, 0.2537, 0.2008], ["H", "2i", 0.015, 0.1241, 0.374], ["H", "2i", 0.0324, 0.046, 0.8774], ["H", "2i", 0.228, 0.2457, 0.8714], ["H", "2i", 0.2935, 0.0521, 0.861], ["H", "2i", 0.2871, 0.627, 0.8297], ["H", "2i", 0.3364, 0.7787, 0.9761], ["H", "2i", 0.3827, 0.5775, 0.9699], ["O", "2i", 0.3287, 0.0316, 0.1015], ["N", "2i", 0.3941, 0.8174, 0.4639], ["N", "2i", 0.4015, 0.6757, 0.6527], ["Te", "2i", 0.4785, 0.0729, 0.3534], ["S", "2i", 0.3338, 0.1985, 0.0655], ["Br", "2i", 0.1846, 0.6126, 0.1782], ["Br", "2i", 0.1974, 0.273, 0.6423]], "relaxed_in": "r²SCAN+rVV10", "starting_structure": "a measured one from the Crystallography Open Database"}, "ground_state": {"method": "r²SCAN+rVV10", "program": "dft", "energy_above_hull_meV_per_atom": 396, "band_gap_eV": 1.64, "band_gap_with_spin_orbit_eV": 1.63, "magnetic_order": "none"}, "run_times": {"this_property": ["HSE06 single point with band energies (46 atoms, 18 k-points, bands at 6 k-points): 45 s on 32 vCPUs (Intel Xeon).", "HSE06 single point with band energies (46 atoms, 8 k-points, bands at 2 k-points): 31 s on 16 vCPUs (AMD EPYC).", "HSE06+SOC single point with band energies (46 atoms, 8 k-points, bands at 2 k-points): 2.9 min on 32 vCPUs (Intel Xeon).", "Together these used 2.1 vCPU-hours."]}}